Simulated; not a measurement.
{"formula": "V5Si3", "space_group": "P6_3/mcm", "property": "magnetic ground state among collinear orders", "method": {"name": "r²SCAN", "program": "dft", "known_error": "On metals of V to Ni other than oxides and halides in our tests, it told rightly whether a magnet has a net moment or is an antiferromagnet in 82 of 96, made strong magnets' net moments 14% too large on average, and gave moments to 13 of 22 that have no magnetic order."}, "notes": ["The moments are spins alone, and a site's is that within a sphere whose radius is about 0.4 of its atom's shortest bond.", "A label such as V1 counts that element's sites, in the structure's order.", "Moments that are too large can reverse the polarisation's sign, as they do in iron.", "A real form can lie above another if it is made at high pressure or temperature. DFT can also misrank two forms, as r²SCAN puts rutile above anatase, and hcp Co above bcc.", "In our tests r²SCAN made most magnetic metals' net moments too large, a few by over half. A weak moment can be several times too large, and even a large one may not be real."], "caution": "Some of these results are doubtful; see the notes after them.", "structure": {"cell": {"a": 7.105, "c": 4.802}, "sites": [["V", "4d", "1/3", "2/3", 0], ["V", "6g", 0.2463, 0, 0.25], ["Si", "6g", 0.6047, 0, 0.25]], "relaxed_in": "r²SCAN", "starting_structure": "a calculated one from the Materials Project"}, "values": {"magnetic_order": "ferrimagnetic", "kind_of_order_is_decided_in_this_method": false, "net_moment_μB_per_formula_unit": 1.93, "magnetisation_T": 0.21, "site_moments_μB": {"V1": -0.27, "V2": 0.73}, "spin_polarisation_at_fermi_level_percent": -3, "list_of_orders": [{"order": "the ground state's order (spins opposed in none of the V2–V2 pairs at 2.97 Å, all of the V1–V2 pairs at 2.98 Å and none of the V2–V2 pairs at 4.24 Å)", "energy_meV_per_magnetic_atom": 0}, {"order": "spins opposed in 2/3 of the V2–V2 pairs at 2.97 Å and none at 4.24 Å (0.8 μB on only 3/5 of the V)", "energy_meV_per_magnetic_atom": 5.8}, {"order": "parallel spins (0.2 to 0.8 μB on only 4/5 of the V)", "energy_meV_per_magnetic_atom": 10.1}]}, "ground_state": {"method": "r²SCAN", "program": "dft", "energy_above_hull_meV_per_atom": 45}, "notes_on_the_results": {"notes": ["By their coarse meshes of k-points, the list's energies can be several meV off.", "The polarisation is averaged over about 0.1 eV, and is negative since it favours the minority spin.", "The crystal lies 45 meV per atom above another structure of this formula, a measured one (COD 1539602) in space group I4/mcm.", "The magnetic order is undecided, since the lowest states are too close to rank with confidence. One of them has a net moment of 1.2 μB per formula unit, and the values are for another.", "This is the lowest state found from 53 collinear starts. The list's distances and energies, per magnetic atom, are from rougher runs with fewer k-points, on the structure relaxed from parallel spins. Some spins of a parallel start turned over by themselves, so there is no relaxed parallel state to compare with. The list leaves out further states, from +21 up. The atoms that count as magnetic here are 3/5 of the V."]}}